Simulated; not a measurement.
{"formula": "MnAu12Zn3", "space_group": "P-6m2", "property": "magnetic ground state among collinear orders", "method": {"name": "r²SCAN", "program": "dft", "known_error": "On metals of V to Ni other than oxides and halides in our tests, it told rightly whether a magnet has a net moment or is an antiferromagnet in 82 of 96, made strong magnets' net moments 14% too large on average, and gave moments to 13 of 22 that have no magnetic order. Its competing phases and elements may have used any of our builds. Put on one zero, their energies agreed within 0.13 meV per atom in nine of ten, but about one magnetic run in fifty ended in another state."}, "notes": ["The moments are spins alone, and a site's is that within a sphere whose radius is about 0.4 of its atom's shortest bond.", "The values with spin–orbit coupling rest on a further run, with no atom moved and the spins started along c. All the others leave it out.", "Plain r²SCAN's moments in the antiferromagnetic metals that we tested were about right where the measured ones are large, but 1 to 2 μB too high where those are about 2 μB or less. Plain r²SCAN also gives moments, small or large, to many metals that have no magnetic order."], "caution": "Some of these results are doubtful; see the notes after them.", "structure": {"cell": {"a": 5.74, "c": 9.381}, "sites": [["Mn", "1a", 0, 0, 0], ["Au", "3j", 0.5024, 0.4976, 0], ["Au", "3k", 0.8305, 0.1695, 0.5], ["Au", "6n", 0.1668, 0.8332, 0.2508], ["Zn", "1d", "1/3", "2/3", 0.5], ["Zn", "2i", "2/3", "1/3", 0.2488]], "relaxed_in": "r²SCAN", "starting_structure": "a calculated one, made by putting other elements into a structure from the Materials Project or the Crystallography Open Database and relaxing it with the learned potential PET-OMat"}, "values": {"magnetic_order": "antiferromagnetic", "kind_of_order_is_decided_in_this_method": true, "net_moment_μB_per_formula_unit": 0.0, "site_moments_μB": {"Mn": [4.39, -4.39]}, "with_spin_orbit": {"sizes_of_spin_moments_μB": {"Mn": 4.38}}, "without_it_on_the_same_k_points": {"sizes_of_spin_moments_μB": {"Mn": 4.39}}, "list_of_orders": [{"order": "the ground state's order (spins opposed in 2/3 of the Mn–Mn pairs at 5.70 Å and none at 9.51 Å)", "energy_meV_per_magnetic_atom": -40}, {"order": "spins opposed in 2/3 of the Mn–Mn pairs at 5.70 Å and all at 9.51 Å", "energy_meV_per_magnetic_atom": -38}, {"order": "spins opposed in none of the Mn–Mn pairs at 5.70 Å and all at 9.51 Å", "energy_meV_per_magnetic_atom": -16.3}, {"order": "parallel spins", "energy_meV_per_magnetic_atom": 0}]}, "ground_state": {"method": "r²SCAN", "program": "dft", "energy_above_hull_meV_per_atom": 29}, "notes_on_the_results": {"notes": ["By their coarse meshes of k-points, the list's energies can be several meV off.", "Spins are opposed in 2/3 of the Mn–Mn pairs at 5.74 Å. The spins form alternating (100) layers, 5.0 Å apart.", "This is the lowest state found from four collinear starts. The list's distances and energies, per Mn, are from rougher runs with fewer k-points, on the structure to which parallel spins first relaxed. With the two compared states relaxed and with the full k-points, this state lies 23 meV per Mn below parallel spins.", "By our own fit to the orders' energies, the Mn–Mn pairs at 5.70 Å favour opposed spins, yet this order has 1/3 of them parallel. So a non-collinear order, which this search leaves out, is likely to be lower.", "In its magnetic order, a distortion strains the crystal by up to 0.2%, which is averaged out in the structure that is given."]}}